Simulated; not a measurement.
{"formula": "RbPb2LaCl8", "space_group": "Pmmm", "property": "band gap", "method": {"name": "HSE06, without phonons or spin–orbit coupling, but for the values that name the coupling", "program": "dft", "known_error": "In our tests on ten halides of Tl or Pb, HSE06 without spin–orbit coupling missed the measured gap by 0.3 eV on average, either way."}, "notes": ["The change that spin–orbit coupling makes to the gap is from HSE06 made self-consistent with it.", "If this is a halide perovskite, its gap with the coupling is far too narrow: in our tests by 0.5 eV with germanium, and in static cubic cells by 1.1 to 2.1 with tin and 1.5 with lead.", "Coordinates of k are in the reciprocal axes of the conventional cell."], "caution": "The crystal's structure or ground state is in some doubt; see the notes after the results.", "values": {"band_gap_eV": 4.37, "gap_type": "direct", "valence_top_at": "zone-boundary point k = (0, 0.5, 0)", "conduction_bottom_at": "zone-boundary point k = (0, 0.5, 0)", "least_direct_gap_eV": 4.37, "band_gap_with_spin_orbit_eV": 3.9, "least_direct_gap_with_spin_orbit_eV": 3.9}, "structure": {"cell": {"a": 5, "b": 7.106, "c": 9.829}, "sites": [["Rb", "1a", 0, 0, 0], ["Pb", "2t", 0.5, 0.5, 0.2367], ["La", "1c", 0, 0, 0.5], ["Cl", "2o", 0.5, 0.2697, 0], ["Cl", "2p", 0.5, 0.2296, 0.5], ["Cl", "4u", 0, 0.256, 0.2717]], "relaxed_in": "r²SCAN+rVV10", "starting_structure": "a calculated one from the Alexandria database"}, "ground_state": {"method": "r²SCAN+rVV10", "program": "dft", "energy_above_hull_meV_per_atom": 57, "band_gap_eV": 3.76, "band_gap_with_spin_orbit_eV": 3.29, "magnetic_order": "none"}, "notes_on_the_results": {"notes": ["The remaining notes are on the crystal's structure and ground state.", "The crystal's relaxation moved far from the starting structure.", "The crystal's relaxation began in space group P2/m with 12 atoms in the primitive cell, and ended within 0.03 Å of the higher symmetry of space group Pmmm."]}, "run_times": {"this_property": ["HSE06 single point with band energies, 2 runs (12 atoms): 13 s (12 k-points, bands at 1 k-point) and 20 s (16 k-points, bands at 4 k-points) on 16 vCPUs (Intel Xeon).", "HSE06+SOC single point with band energies (12 atoms, 12 k-points, bands at 1 k-point): 44 s on 16 vCPUs (Intel Xeon).", "Together these used 21 vCPU-minutes."]}}